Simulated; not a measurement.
{"formula": "Mg4CuGa", "space_group": "I422", "property": "surface energy and work function", "of": {"face": "(1 1 0)", "terminations": ["half a plane of Mg, with Mg at 1.52 Å beneath it as cut", "half a plane of Mg, with Mg at 1.52 Å beneath it as cut"]}, "method": {"name": "r²SCAN on a slab", "program": "dft", "known_error": "In our r²SCAN tests, work functions were 0.2 eV too low on average and up to 0.7 (37 faces of 16 crystals), and five elements' mean surface energies within 21% of measurement; compounds' are untested."}, "notes": ["The surface stress is rough: in our test on one face of a metal, it went from 0.8 to 1.9 N/m with the mesh and the thickness.", "The cut leaves half of one plane on each side, and a face that ends in a whole plane can have very different values.", "The cut breaks 41.5 Mg–Mg (3.03 to 3.53 Å), 8.3 Mg–Cu (2.80 Å) and 8.3 Mg–Ga (2.80 Å) bonds per nm², for the two new faces together.", "The slab's two sides end in the same planes, but their atoms may lie differently, so its energy and stress are their means, and any pair of numbers has one for each.", "The slab is bare and stoichiometric. A learned potential (PET-OMat) chose its cut and starting positions, from which r²SCAN relaxed it, with its middle held. A reconstruction may have been missed, and no other thickness was tried."], "values": {"mean_surface_energy_J_per_m2": 0.89, "work_function_eV": [3.67, 3.65], "mean_tensile_surface_stress_averaged_over_directions_N_per_m": 0.9, "outer_atoms_move_out_from_slab_middle_A": [{"Mg": -0.17}, {"Mg": -0.14}]}, "structure": {"cell": {"a": 6.646, "c": 5.123}, "sites": [["Mg", "8j", 0.1613, 0.6613, 0.25], ["Cu", "2a", 0, 0, 0], ["Ga", "2b", 0, 0, 0.5]], "relaxed_in": "r²SCAN", "starting_structure": "a calculated one from the Alexandria database", "slab": {"atoms": 36, "thickness_A": 14.1, "surface_cell": {"a": 5.35, "b": 9.01, "gamma": 87.1}}}, "ground_state": {"method": "r²SCAN", "program": "dft", "energy_above_hull_meV_per_atom": 24, "magnetic_order": "none"}, "notes_on_the_results": {"notes": ["Another cut of this face gives 0.85 J/m², as the mean of its two sides."]}, "run_times": {"this_property": ["The learned potential PET-OMat, first guess at the structure, which DFT may not use (6 atoms): 8 s on 4 vCPUs (Intel Xeon).", "The learned potential PET-OMat, screening and relaxations of candidate slabs, 3 runs (at most 112 atoms): from 30 s (1 face) to 2.9 min (13 faces) on 16 vCPUs (AMD EPYC), summing to 4.0 min.", "r²SCAN relaxation in a fixed cell, 6 runs (cell with vacuum): from 13 s (18 atoms, 56 k-points, 4 steps) to 2.3 min (60 atoms, 24 k-points, 4 steps) on 16 vCPUs, summing to 8.2 min.", "r²SCAN single point, 9 runs: from 34 s (12 atoms, 924 k-points) to 2.4 min (60 atoms, 55 k-points, cell with vacuum) on 16 vCPUs, summing to 11 min.", "r²SCAN single point, 3 runs (6 atoms): from 83 s (1,694 k-points) to 2.1 min (1,980 k-points) on 4 vCPUs (Intel Xeon), summing to 5.0 min.", "Together these used 6.6 vCPU-hours.", "These runs were for 6 cuts of its faces together."]}}